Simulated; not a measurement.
{"material": "Al0.67Sc0.33N with Zn on 8.33% of the cation sites and Hf on 8.33% of the cation sites, stress-free", "series": ["Wurtzites with 4 Zn on cation sites and 4 Hf on cation sites, in a cell of 48 formula units, stress-free: the host changes", "Al0.67Sc0.33N with 4 X on cation sites and 4 Hf on cation sites, in a cell of 48 formula units, stress-free: the element X changes", "Al0.67Sc0.33N with 4 Zn on cation sites and 4 X on cation sites, in a cell of 48 formula units, stress-free: the element X changes", "Al0.67Sc0.33N with n Zn on cation sites and n Hf on cation sites, in a cell of 48 formula units, stress-free: the number n changes"], "method": "Plane-wave PAW DFT in our DFT code, with static nuclei, in a neutral periodic cell of 48 formula units, Al24Sc16Hf4Zn4N48. Structures were searched with the learned potential PET-MAD, which also proposed the steps, and relaxed on r²SCAN+rVV10's forces at the k-point (¼, ¼, ¼). Values in r²SCAN, PBEsol and LDA are each relaxed again in that functional, on its own lattice, and HSE06's are single points on the r²SCAN+rVV10 structures. Energies, gaps and charges are taken on four k-points that include Γ, after a search for lower electronic states, which also tries spin in the main method, and in the others if the gap is narrow. A gap is between the last filled and the first empty level there, a defect's included. The smooth cutoff is centred at 570 eV, or 510 eV in HSE06. The cell's size and c/a are free, and it keeps its hexagonal or cubic shape. The cations are in one fixed quasi-random arrangement. Coordinations are Hoppe's effective ones, with their weighted bond lengths. The layered structure is the wurtzite's own cell, relaxed with each column's mean buckling held at zero, so it needn't be a minimum. Rock salt and zinc blende have a quasi-random arrangement of their own. Two cells' levels are lined up by the mean electrostatic potential at their N atoms. There is no vibrational, surface or interface energy.", "known_errors": ["The checks against measurements give mean differences, for r²SCAN+rVV10 unless another method is named. Our marks were set beforehand. A value's is in brackets, and changes between compositions or stresses have to be within 50% of their size, with 80% going the right way.", "The lattice constant a, against AlScN and GaScN films: 0.8% off on 13 values (mark 1%); the changes are 31% off; 9 of 9 go the right way. This met our marks.", "The ratio c/a, against AlScN, AlBN, GaScN and ZnMgO films: 0.9% off on 20 values (mark 1.5%); the changes are 33% off; 12 of 12 go the right way. This met our marks.", "The HSE06 gap, against AlScN, AlBN, AlYN and ZnMgO films: 12% off on 13 values (mark 10%); the changes are 39% off; 7 of 8 go the right way. This missed our marks.", "The dopant's share past which rock salt is lower than wurtzite, against where it first appears in films: 33% off on 4 values (mark 25%). This missed our marks. It's 49% against 35 to 40% in AlScN, 37% against 58% in ZnMgO, and 19% against 30% in AlCrN.", "Other dopants weren't checked, nor the effects of vacancies or strain.", "VASP's r²SCAN+rVV10 differs by 1% on 7 energies (of 339 meV per formula unit on average).", "In undoped crystals, on 33 energies (of 350 meV per formula unit on average), the differences from the RPA are 3% for r²SCAN+rVV10, 5% for r²SCAN, 9% for PBEsol, 6% for LDA and 4% for HSE06.", "A doped cell's stress-free phases are searched twice, the second time harder. So a lower form may remain.", "Another quasi-random arrangement of the dopants changed 36 energies between phases by 5% on average, and 27 meV per formula unit at most."], "energy_over_the_wurtzite_phase_meV_per_formula_unit": {"layered hexagonal (held flat)": {"r²SCAN+rVV10": 45.7, "r²SCAN": 55.6, "PBEsol": 19.0, "LDA": 12.1, "HSE06": 44.7, "methods_agree_on_the_sign": "yes"}, "rock salt": {"r²SCAN+rVV10": 49.7, "r²SCAN": 97.3, "PBEsol": -7.7, "LDA": -29.2, "HSE06": 67.6, "methods_agree_on_the_sign": "no"}, "zinc blende": {"r²SCAN+rVV10": 121.5, "r²SCAN": 118.9, "PBEsol": 115.2, "LDA": 121.7, "HSE06": 126.8, "methods_agree_on_the_sign": "yes"}}, "lowest_of_these": {"r²SCAN+rVV10": "wurtzite", "r²SCAN": "wurtzite", "PBEsol": "rock salt", "LDA": "rock salt", "HSE06": "wurtzite"}, "changes": {"from": "AlN with Sc on 33.3% of the cation sites, stress-free", "the layered hexagonal (held flat) phase's energy over the wurtzite phase's, in meV per formula unit": {"r²SCAN+rVV10": -29.9, "r²SCAN": -30.7, "PBEsol": -21.7, "LDA": -18.9, "HSE06": -29.4, "methods_agree_on_the_sign": "yes"}, "the rock salt phase's energy over the wurtzite phase's, in meV per formula unit": {"r²SCAN+rVV10": -52.2, "r²SCAN": -50.1, "PBEsol": -34.1, "LDA": -32.5, "HSE06": -41.4, "methods_agree_on_the_sign": "yes"}, "the zinc blende phase's energy over the wurtzite phase's, in meV per formula unit": {"r²SCAN+rVV10": 17.9, "r²SCAN": 16.8, "PBEsol": 16.3, "LDA": 18.5, "HSE06": 19.9, "methods_agree_on_the_sign": "yes"}, "the wurtzite phase's gap, in eV": {"r²SCAN+rVV10": -1.18, "r²SCAN": -1.2, "PBEsol": -1.03, "LDA": -1.07, "HSE06": -1.23, "methods_agree_on_the_sign": "yes"}, "the wurtzite phase's last filled and first empty levels, in eV": {"HSE06": [0.77, -0.46]}}, "phases": {"wurtzite": {"search": "PET-MAD relaxed 51 starts, of which 51 kept this phase, and r²SCAN+rVV10 refined 2.", "r²SCAN+rVV10": {"a_A": 3.334, "c_A": 4.965, "c_over_a": 1.489, "mean_u": 0.4041, "least_and_most_buckling_of_a_column_A": [0.31, 0.62], "volume_per_cation_site_A3": 23.9, "by_element": {"Al": {"coordination": 3.9, "bond_A": 1.906, "bader_charge_e": 2.49}, "Sc": {"coordination": 4.0, "bond_A": 2.085, "bader_charge_e": 1.88}, "Hf": {"coordination": 4.0, "bond_A": 2.055, "bader_charge_e": 2.33}, "Zn": {"coordination": 3.9, "bond_A": 2.056, "bader_charge_e": 1.08}, "N": {"coordination": 3.8, "bond_A": 1.972, "bader_charge_e": -2.16}}}, "r²SCAN": {"a_A": 3.335, "c_A": 4.995}, "PBEsol": {"a_A": 3.347, "c_A": 4.904}, "LDA": {"a_A": 3.334, "c_A": 4.799}, "gap_eV": {"r²SCAN+rVV10": 2.52, "r²SCAN": 2.55, "PBEsol": 2.16, "LDA": 2.07, "HSE06": 3.35}}, "layered hexagonal (held flat)": {"r²SCAN+rVV10": {"a_A": 3.477, "c_A": 4.372, "c_over_a": 1.258, "mean_u": 0.5, "least_and_most_buckling_of_a_column_A": [0.0, 0.0], "volume_per_cation_site_A3": 22.88, "by_element": {"Al": {"coordination": 4.3, "bond_A": 1.974, "bader_charge_e": 2.5}, "Sc": {"coordination": 4.8, "bond_A": 2.121, "bader_charge_e": 1.88}, "Hf": {"coordination": 4.8, "bond_A": 2.097, "bader_charge_e": 2.35}, "Zn": {"coordination": 4.5, "bond_A": 2.115, "bader_charge_e": 1.11}, "N": {"coordination": 4.4, "bond_A": 2.038, "bader_charge_e": -2.17}}}, "r²SCAN": {"a_A": 3.482, "c_A": 4.381}, "PBEsol": {"a_A": 3.479, "c_A": 4.358}, "LDA": {"a_A": 3.451, "c_A": 4.318}, "gap_eV": {"r²SCAN+rVV10": 1.33, "r²SCAN": 1.37, "PBEsol": 0.96, "LDA": 0.84, "HSE06": 2.2}, "last_filled_and_first_empty_levels'_shifts_from_the_wurtzite_phase_eV": {"HSE06": [0.72, -0.43]}}, "rock salt": {"search": "PET-MAD relaxed 51 starts, of which 51 kept this phase, and r²SCAN+rVV10 refined 2.", "r²SCAN+rVV10": {"a_A": 4.284, "volume_per_cation_site_A3": 19.66, "by_element": {"Al": {"coordination": 5.8, "bond_A": 2.082, "bader_charge_e": 2.52}, "Sc": {"coordination": 5.8, "bond_A": 2.178, "bader_charge_e": 1.89}, "Zn": {"coordination": 5.7, "bond_A": 2.199, "bader_charge_e": 1.13}, "Hf": {"coordination": 5.9, "bond_A": 2.161, "bader_charge_e": 2.39}, "N": {"coordination": 5.7, "bond_A": 2.125, "bader_charge_e": -2.18}}}, "r²SCAN": {"a_A": 4.292}, "PBEsol": {"a_A": 4.28}, "LDA": {"a_A": 4.244}, "gap_eV": {"r²SCAN+rVV10": 0.72, "r²SCAN": 0.76, "PBEsol": 0.35, "LDA": 0.25, "HSE06": 1.55}, "last_filled_and_first_empty_levels'_shifts_from_the_wurtzite_phase_eV": {"HSE06": [1.01, -0.79]}}, "zinc blende": {"search": "PET-MAD relaxed 51 starts, of which 51 kept this phase, and r²SCAN+rVV10 refined 2.", "r²SCAN+rVV10": {"a_A": 4.596, "volume_per_cation_site_A3": 24.26, "by_element": {"Al": {"coordination": 4.0, "bond_A": 1.915, "bader_charge_e": 2.48}, "Sc": {"coordination": 3.9, "bond_A": 2.075, "bader_charge_e": 1.86}, "Zn": {"coordination": 3.9, "bond_A": 2.057, "bader_charge_e": 1.05}, "Hf": {"coordination": 4.0, "bond_A": 2.038, "bader_charge_e": 2.27}, "N": {"coordination": 3.8, "bond_A": 1.976, "bader_charge_e": -2.14}}}, "r²SCAN": {"a_A": 4.604}, "PBEsol": {"a_A": 4.594}, "LDA": {"a_A": 4.555}, "gap_eV": {"r²SCAN+rVV10": 2.22, "r²SCAN": 2.26, "PBEsol": 1.83, "LDA": 1.8, "HSE06": 2.92}, "last_filled_and_first_empty_levels'_shifts_from_the_wurtzite_phase_eV": {"HSE06": [0.1, -0.34]}}}, "r²SCAN+rVV10_structure_of_the_wurtzite_phase": {"cell_A": [[10.002, 0.0, 0.0], [0.0, 11.549, 0.0], [0.0, 0.0, 9.931]], "fractional_positions": {"Al": "0.0007 0.0065 0.0042; 0.1650 0.2407 0.0139; 0.9896 0.1555 0.2491; 0.9898 0.0015 0.5035; 0.9945 0.1572 0.7581; 0.1590 0.9295 0.2575; 0.9919 0.5014 0.5014; 0.0014 0.6790 0.7448; 0.1601 0.9215 0.7514; 0.3419 0.1651 0.2580; 0.5068 0.4065 0.2621; 0.5151 0.2472 0.5031; 0.3441 0.4992 0.0175; 0.5017 0.7491 0.0039; 0.5115 0.9197 0.2556; 0.5046 0.7534 0.5000; 0.5013 0.9176 0.7527; 0.8349 0.2416 0.0040; 0.6679 0.1594 0.2575; 0.8263 0.2389 0.5022; 0.6721 0.1562 0.7522; 0.8340 0.9222 0.2568; 0.6695 0.4968 0.4960; 0.8394 0.9255 0.7520", "Sc": "0.1620 0.4152 0.2353; 0.9912 0.5030 0.9987; 0.1600 0.7575 0.0056; 0.1552 0.7577 0.4838; 0.3313 0.9981 0.0036; 0.5033 0.2528 0.0001; 0.3419 0.9945 0.4865; 0.3338 0.1607 0.7406; 0.5013 0.4134 0.7437; 0.3394 0.6767 0.2409; 0.3364 0.5015 0.4800; 0.3304 0.6751 0.7485; 0.6695 0.9988 0.9893; 0.8290 0.4069 0.2535; 0.8345 0.7581 0.9900; 0.6728 0.6703 0.2559", "Hf": "0.1560 0.2441 0.4828; 0.1665 0.4140 0.7580; 0.8330 0.4046 0.7402; 0.6706 0.6739 0.7339", "Zn": "0.9917 0.6760 0.2587; 0.6723 0.9973 0.5060; 0.6602 0.5006 0.0078; 0.8346 0.7581 0.4989", "N": "0.9986 0.0019 0.1940; 0.1643 0.2309 0.2130; 0.9802 0.1603 0.4405; 0.1483 0.4171 0.4527; 0.0006 0.0041 0.6953; 0.1463 0.2450 0.6923; 0.0028 0.1699 0.9498; 0.1782 0.4086 0.9711; 0.9912 0.5037 0.2007; 0.1652 0.7701 0.2170; 0.9924 0.6548 0.4640; 0.1511 0.9376 0.4457; 0.0008 0.5090 0.7050; 0.1572 0.7625 0.7043; 0.0020 0.6673 0.9333; 0.1538 0.9291 0.9426; 0.3378 0.0032 0.2217; 0.5023 0.2455 0.2112; 0.3464 0.1784 0.4555; 0.5148 0.4075 0.4575; 0.3330 0.9873 0.7038; 0.5170 0.2383 0.6971; 0.3221 0.1720 0.9498; 0.4896 0.4224 0.9483; 0.3484 0.4908 0.2151; 0.5081 0.7661 0.1919; 0.3433 0.6768 0.4553; 0.5114 0.9049 0.4422; 0.3265 0.4995 0.6925; 0.5009 0.7638 0.6912; 0.3393 0.6601 0.9712; 0.4947 0.9028 0.9415; 0.6678 0.0027 0.2022; 0.8318 0.2316 0.1935; 0.6684 0.1723 0.4457; 0.8348 0.4082 0.4740; 0.6672 0.9959 0.7200; 0.8350 0.2286 0.6936; 0.6786 0.1724 0.9405; 0.8297 0.3990 0.9451; 0.6568 0.4919 0.2145; 0.8329 0.7679 0.1963; 0.6585 0.6594 0.4711; 0.8420 0.9229 0.4449; 0.6720 0.4986 0.6893; 0.8433 0.7641 0.7173; 0.6546 0.6693 0.9418; 0.8509 0.9316 0.9404"}}, "run_times": ["one phase's search with PET-MAD, and its r²SCAN+rVV10 relaxations in our DFT code, 6 runs (96 atoms): 109 to 330 s each on 8 vCPUs (AMD EPYC 9755, Intel Xeon).", "one route's r²SCAN+rVV10 relaxations and elastic bands in our DFT code, with starts and steps from PET-MAD (96 atoms): 737 s on 8 vCPUs (AMD EPYC 9755).", "r²SCAN+rVV10 single points in our DFT code, with a search for lower electronic states and Bader charges (96 atoms): 920 s on 8 vCPUs (AMD EPYC 9755).", "the phases, bands and saddle relaxed again in r²SCAN, in our DFT code, with steps from PET-MAD (96 atoms): 946 s on 8 vCPUs (AMD EPYC 9755).", "r²SCAN single points in our DFT code, with a search for lower electronic states (96 atoms): 496 s on 8 vCPUs (AMD EPYC 9755).", "the phases, bands and saddle relaxed again in PBEsol, in our DFT code, with steps from PET-MAD (96 atoms): 755 s on 8 vCPUs (AMD EPYC 9755).", "PBEsol single points in our DFT code, with a search for lower electronic states (96 atoms): 249 s on 8 vCPUs (AMD EPYC 9755).", "the phases, bands and saddle relaxed again in LDA, in our DFT code, with steps from PET-MAD (96 atoms): 993 s on 8 vCPUs (AMD EPYC 9755).", "LDA single points in our DFT code, with a search for lower electronic states (96 atoms): 221 s on 8 vCPUs (AMD EPYC 9755).", "HSE06 single points in our DFT code, with a search for lower electronic states (96 atoms): 81 s on one H100."]}